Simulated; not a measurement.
{"property": "adsorption energy", "adsorbate": "F", "adsorbate_name": "fluorine atom", "adsorbate_formula": "F", "surface": "bare Cu(111)", "series": ["Adsorption of single atoms on bare Cu(111), changing the element", "Adsorption of the radicals CH3, NH2, OH and F on bare Cu(111), changing the element", "Adsorption of F on the close-packed faces of bare metals, changing the metal", "Adsorption of F on bare Cu, changing the face", "Adsorption of F on the metals, nitrides and oxides that meet in selective deposition, changing the surface"], "definition": "The energy of the slab with one adsorbate, less those of the relaxed clean slab and the free adsorbate, so that a negative one means binding. It has no zero-point, thermal or spin–orbit term.", "method": "Plane-wave PAW DFT, with a dipole correction and Gaussian smearing of 0.2 eV, extrapolated to none. r²SCAN+rVV10 relaxed the slabs at a cutoff of 570 eV with a shifted 2×2 mesh, and their energies are single points with a shifted 4×4 mesh. rev-vdW-DF2, vdW-DF2 and RPBE each relaxed the lowest structure and its references again, with no search of its own (so a looser form may be lower in it) and with the slab scaled to its own lattice, at 510 eV (570 for vdW-DF2). The free adsorbate is in a box, at Γ with 0.01 eV of smearing. The DFT code's cutoffs are the middle of a smooth edge, and its single points have its search for lower electronic states. The slab's runs have no spin, and that with the adsorbate was tested for a magnetic state.", "slab": "The slab was cut from the bulk crystal, with 4 atomic layers. The lowest 2 are held at the bulk's places. Its cell has 64 Cu, and one adsorbate on one side, which is 1.14 per nm².", "search": "The learned potential PET-MAD with D3 and another learned potential proposed poses from 128 starts and 16 further moves. DFT took a few steps in 4 trials, and went on to relax 3. The search didn't look for reactions with the surface or for sites beneath it, which may lie lower. Starts were put in contact, so a barrier may lie between the gas and a structure here.", "known_errors": "Against 21 measured energies of atoms, CH₃, CO and NO on late transition metals, most at a higher coverage than ours, r²SCAN+rVV10 failed our check. It missed them by 0.55 eV on average (23% of their mean), always binding too strongly, and changes between like cases by 0.14 eV (38%). The other methods' errors in the energies were 20% in rev-vdW-DF2, 8% in vdW-DF2 and 8% in RPBE. For CO and NO alone r²SCAN+rVV10's error was 51%, and it put CO on another site on 4 of 5 metals where it is measured on top. None of those adsorbates had F. Against the RPA on its own structures, on Cu, Ru, Mo and TiN, r²SCAN+rVV10 bound molecules more strongly by 0.42 eV on average (44%, in 38 cases), and atoms and radicals by 0.45 eV (12%, in 17). rev-vdW-DF2 did so by 21% and 13%. In 70 random cases, two searches that were at least as thorough as this one differed by over 0.05 eV in five (by up to 1.2 eV, or about 50%), and in a sixth only one of them found a minimum with the molecule whole. So a lower structure is missed in a few per cent or more. In 25 cases, 1.3 to 2 times the area moved the energy by 0.02 eV on average (1%), and 0.19 at most. On ten metallic faces two more held layers moved CO's and O's energies by 0.06 eV on average (2%), and by 0.13 at most.", "adsorption_energy_eV": {"r²SCAN+rVV10": -4.05, "rev-vdW-DF2": -4.07, "vdW-DF2": -3.93, "RPBE": -3.63}, "the_same_from_half_of_F2_eV": {"r²SCAN+rVV10": -3.19, "rev-vdW-DF2": -2.89, "vdW-DF2": -3.01, "RPBE": -2.65}, "in_r²SCAN+rVV10": {"geometry": {"about": "A bond here is a distance within 0.4 Å of the sum of two covalent radii, or 0.3 Å with H.", "binding": "It is bonded to 3 Cu of the surface, in a hollow with no atom of the next layer beneath it.", "bonds_to_the_surface": {"adsorbate F to surface Cu": {"ang": [2.05, 2.05, 2.07], "bond_index_ICOBI": [0.11, 0.11, 0.11]}}, "height_of_its_lowest_F_over_the_outermost_Cu_ang": 1.42, "largest_move_in_the_slab_but_for_H_ang": {"Cu": 0.08}, "shortest_distance_to_its_periodic_images_ang": 10.07}, "parts_of_the_energy_eV": {"straining_the_slab": 0.09, "joining_the_two_in_those_shapes": -4.14}, "rVV10's_term_within_the_whole_eV": -0.08, "bader_charges_e": {"net_on_the_adsorbate's_atoms": -0.72, "at_its_closest_bonds_before_and_after": {"surface Cu": [-0.03, 0.19]}}, "work_function_clean_and_covered_eV": [4.93, 5.1], "d_band_centre_of_the_clean_site_from_the_fermi_level_eV": {"Cu": -2.6}, "moments_muB": {"free_adsorbate": 1.0, "clean_slab": 0.0, "slab_with_the_adsorbate": 0.0, "of_which_on_the_adsorbate_by_hirshfeld": 0.0}, "vibrations": {"about": "Harmonic and unscaled. The slab is fixed but for atoms bonded to the adsorbate (unless 6.5 or more times as heavy as their partner), so some modes are partly the slab's. The zero-point change is with all of it fixed. The adsorbed list has only modes with over 12% of their kinetic energy on the adsorbate. Modes against the surface are rough, and those under 100 cm⁻¹ aren't listed.", "adsorbed_per_cm": [373], "change_of_zero_point_energy_on_adsorption_eV": 0.04}, "other_relaxed_structures": [{"binding": "It is bonded to 3 Cu of the surface, in a hollow with an atom of the next layer beneath it.", "closest_bonds": ["adsorbate F to surface Cu, 2.06 Å", "adsorbate F to surface Cu, 2.06 Å"], "energy_from_the_same_zero_eV": -4.01}], "structure": {"about": "In Å, from the slab's nearest atom, with z along the outward normal.", "cell_ang": [[10.07, 0.0, 0.0], [-5.035, 8.721, 0.0], [0.0, 0.0, 23.0]], "adsorbate": ["F 0.02 1.51 1.39"], "nearest_atoms_of_the_slab": ["Cu 0.00 0.00 0.00", "Cu 1.32 2.28 0.00", "Cu -1.31 2.28 0.00", "Cu 2.56 0.05 -0.07", "Cu -2.54 0.05 -0.06", "Cu 0.01 4.46 -0.06", "Cu 1.27 0.79 -2.05", "Cu -1.24 0.79 -2.05", "Cu 0.01 2.96 -2.05", "Cu 1.27 -2.13 -0.05"]}}, "as_the_other_functionals_relaxed_it": {"rev-vdW-DF2": {"lattice_longer_by_percent": 1.3, "bond_from_its_F_to_Cu_ang": 2.08}, "vdW-DF2": {"lattice_longer_by_percent": 5.4, "bond_from_its_F_to_Cu_ang": 2.12}, "RPBE": {"lattice_longer_by_percent": 3.2, "bond_from_its_F_to_Cu_ang": 2.13}}, "orbital_levels_from_the_vacuum_eV": {"about": "An empty level within 1.2 eV of the vacuum is left out.", "r²SCAN+rVV10": {"free_adsorbate": {"highest_filled": -10.74, "lowest_empty": -8.07}}}, "runs_below": "They are those on the slab with its adsorbate, and any that ran out of memory. The references' had like inputs, and are left out with their warnings. The first steps were stopped after six on purpose, which the DFT code can call a failure.", "run_times": ["relaxations with a learned potential, and not DFT, 2 runs (65 atoms): 1 to 5 s each on one shared H100.", "anneals by molecular dynamics, and relaxations with a learned potential, and not DFT (65 atoms): 29 s on one shared H100.", "search for poses with the learned potential PET-MAD-S 1.6.0 and D3 (65 atoms): 322 s on 16 vCPUs (AMD EPYC).", "r²SCAN+rVV10 first steps from several poses in the DFT code (65 atoms): 361 s on 8 vCPUs (AMD EPYC).", "r²SCAN+rVV10 relaxation (65 atoms): 72 s on 8 vCPUs (AMD EPYC).", "r²SCAN+rVV10 forces at displaced structures, for vibrations, in the DFT code (65 atoms): 762 s on 8 vCPUs (AMD EPYC).", "r²SCAN+rVV10 single point (65 atoms): 593 s on 16 vCPUs (AMD EPYC).", "r²SCAN+rVV10 single point (65 atoms): 216 s on 8 vCPUs (AMD EPYC).", "rev-vdW-DF2 relaxation (65 atoms): 37 s on 8 vCPUs (AMD EPYC).", "rev-vdW-DF2 single point (65 atoms): 77 s on 8 vCPUs (AMD EPYC).", "vdW-DF2 relaxation (65 atoms): 70 s on 8 vCPUs (AMD EPYC).", "vdW-DF2 single point (65 atoms): 54 s on 16 vCPUs (AMD EPYC).", "RPBE relaxation (65 atoms): 35 s on 8 vCPUs (AMD EPYC).", "RPBE single point (65 atoms): 37 s on 16 vCPUs (AMD EPYC)."]}